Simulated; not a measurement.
{"formula": "La3Pt2AgIn3", "space_group": "P-62m", "property": "relaxed structure and formation energy", "method": {"name": "r²SCAN", "program": "our DFT code", "known_error": "On alloys and other crystals with few anions or none in our tests, it missed measured formation enthalpies by 0.05 eV per atom and volumes by 1.5% on average. Its competing phases and elements may have used any of our builds. Put on one zero, their energies agreed within 0.13 meV per atom in nine of ten, but about one magnetic run in fifty ended in another state."}, "notes": ["A learned potential took the relaxation's first steps, and DFT finished it. No distortion of lower symmetry was looked for, except any that an order of spins or orbitals brings, so the crystal may be unstable against one.", "The values with spin–orbit coupling rest on a further run, with no atom moved. All the others leave it out. In our tests on six compounds, our DFT code and VASP differed by 0.01 eV per atom on average in the coupling's effect on the formation energy.", "The hull is built from a list of measured and predicted phases of these elements, in the same method. Most of those were relaxed by a learned potential and then loosely by DFT, which in a few left the potential's cell as it was.", "In our tests the cohesive energies of 22 transition metals missed by 0.4 eV per atom on average, and a compound carries its elements' errors in proportion.", "The states at the Fermi level are averaged over about 0.1 eV.", "The formation energy is relative to double hcp La, fcc Pt, fcc Ag and tetragonal In.", "Our list of phases has no other structure of this formula, so none was compared."], "values": {"formation_energy_eV_per_atom": -0.93, "energy_above_hull_meV_per_atom": 0, "cohesive_energy_eV_per_atom": 4.62, "band_gap_eV": 0.0, "states_at_fermi_level_per_eV_per_atom": 0.48, "unenhanced_sommerfeld_coefficient_mJ_per_K2_per_mol_of_atoms": 1.13, "density_g_per_cm3": 9.46, "volume_Å3_per_atom": 24.56, "magnetic_order": "none", "formation_energy_with_spin_orbit_eV_per_atom": -0.92, "band_gap_with_spin_orbit_eV": 0.0, "states_at_fermi_level_with_spin_orbit_per_eV_per_atom": 0.47, "dimensions_of_bonding": 3, "is_polar": false, "nearest_neighbours_Å": {"Ag–In": 2.87, "Pt–In": 2.99, "La–Pt": 3.13}, "neighbours": {"La": "4 Pt at 3.13 Å, 6 In (2 at 3.30 and 4 at 3.54 Å) and 1 Ag at 3.31 Å", "Pt": "3 In at 2.99 Å and 6 La at 3.13 Å", "Ag": "6 In at 2.87 Å and 3 La at 3.31 Å", "In": "2 Ag at 2.87 Å, 2 Pt at 2.99 Å, 6 La (2 at 3.30 and 4 at 3.54 Å) and 2 In at 3.45 Å"}, "lowest_mixture_of_other_formulas": [{"formula": "LaPtIn", "space_group": "P-62m", "share_of_atoms": 0.667, "formation_energy_eV_per_atom": -1.104, "structure_is_from": "the Materials Project"}, {"formula": "LaAgIn", "space_group": "Imm2", "share_of_atoms": 0.333, "formation_energy_eV_per_atom": -0.546, "structure_is_from": "Alexandria"}], "energy_above_that_mixture_meV_per_atom": -13}, "structure": {"cell": {"a": 7.873, "c": 4.118}, "sites": [["La", "3f", 0.4199, 0, 0], ["Pt", "2d", "1/3", "2/3", 0.5], ["Ag", "1a", 0, 0, 0], ["In", "3g", 0.7468, 0, 0.5]], "relaxed_in": "r²SCAN", "before_relaxation": {"source": "a calculated one from the Open Quantum Materials Database", "space_group": "P-62m", "cell": {"a": 7.901, "c": 4.137}, "sites": [["La", "3f", 0.4198, 0, 0], ["Pt", "2d", "1/3", "2/3", 0.5], ["Ag", "1a", 0, 0, 0], ["In", "3g", 0.7458, 0, 0.5]]}}, "notes_on_the_results": {"notes": ["The relaxed crystal is itself among the listed phases, one from OQMD.", "No lower state came from starting with parallel or opposed spins."]}, "run_times": {"relaxation_and_ground_state": ["The learned potential PET-MAD, first guess at the structure, which DFT may not use (9 atoms): 11 s on 4 vCPUs (Intel Xeon).", "Our DFT code, r²SCAN single point, 10 runs (9 atoms): from 11 s (225 k-points, light settings) to 30 s (225 k-points, spin-polarised, light settings) on 4 vCPUs (AMD EPYC), summing to 3.2 min.", "Our DFT code, r²SCAN single point, 4 runs (18 atoms, spin-polarised, light settings): from 14 s (5×5×5 k-mesh) to 46 s (180 k-points) on 16 vCPUs (AMD EPYC), summing to 2.1 min.", "Our DFT code, r²SCAN relaxation (9 atoms, 225 k-points, 10 steps): 48 s on 4 vCPUs (AMD EPYC).", "Our DFT code, r²SCAN relaxation (9 atoms, 588 k-points, 4 steps): 22 s on 16 vCPUs (AMD EPYC).", "Our DFT code, r²SCAN single point with band energies (9 atoms, 250 k-points, bands at 120 k-points): 16 s on 16 vCPUs (AMD EPYC).", "Our DFT code, r²SCAN single point with density of states (9 atoms, 112 k-points, 896-point k-mesh for the density of states): 26 s on 4 vCPUs (AMD EPYC).", "Our DFT code, r²SCAN+SOC single point with density of states (9 atoms, 112 k-points, 896-point k-mesh for the density of states): 28 s on 16 vCPUs (AMD EPYC).", "Together these used 70 vCPU-minutes."]}}